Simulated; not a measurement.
{"formula": "HgAuI3", "space_group": "P-1", "property": "electric field gradients and quadrupole couplings", "method": {"name": "r²SCAN+rVV10", "program": "dft", "known_error": "These runs use's own PAW data, which differ from the ground state's."}, "notes": ["The gradients are for atoms at rest. Vzz is the tensor's principal value of largest size. A coupling is the size of eQVzz/h, for the isotope's tabulated quadrupole moment Q (Stone, IAEA, INDC(NDS)-0833, 2021). A site's number counts its element's sites in the structure's order.", "Spin–orbit coupling is left out, which can move the gradients at and beside Hg, Au and I. In our tests it moved some heavy elements' by next to nothing, and Bi's in Bi₂Se₃ by over half.", "We haven't compared a gradient at Hg with measurement, so the known error doesn't cover it.", "The remaining notes are on the crystal's structure and ground state.", "In our tests on compounds of Rh, Ir, Pd, Pt or Au with oxygen or a halogen, the gap in r²SCAN+rVV10 was typically 30 to 50% narrower than HSE06's, which may itself be too wide.", "With spin–orbit coupling a gap in r²SCAN+rVV10 is usually too narrow, so it needn't be nearer the real one than the gap without."], "caution": "Some of these results are doubtful; see the notes after them.", "values": {"sites": {"Hg": {"Vzz_1e21_V_per_m2": 19.6, "asymmetry": 0.88, "isotope": "201Hg", "quadrupole_coupling_size_MHz": 184, "highest_NQR_line_MHz": 103}, "Au": {"Vzz_1e21_V_per_m2": -36.2, "asymmetry": 0.16, "Vzz_axis": "towards a neighbouring I", "isotope": "197Au", "quadrupole_coupling_size_MHz": 479, "highest_NQR_line_MHz": 240}, "I1": {"Vzz_1e21_V_per_m2": -53.7, "asymmetry": 0.62, "isotope": "127I", "quadrupole_coupling_size_MHz": 894, "highest_NQR_line_MHz": 252}, "I2": {"Vzz_1e21_V_per_m2": -48.2, "asymmetry": 0.88, "isotope": "127I", "quadrupole_coupling_size_MHz": 802, "highest_NQR_line_MHz": 216}, "I3": {"Vzz_1e21_V_per_m2": -51.5, "asymmetry": 0.36, "isotope": "127I", "quadrupole_coupling_size_MHz": 856, "highest_NQR_line_MHz": 251}}}, "structure": {"cell": {"a": 4.386, "b": 8.127, "c": 10.731, "alpha": 77.29, "beta": 87.58, "gamma": 80.29}, "sites": [["Hg", "2i", 0.3165, 0.3115, 0.3335], ["Au", "2i", 0.2671, 0.7536, -0.0007], ["I", "2i", 0.0539, 0.409, 0.8229], ["I", "2i", 0.2153, 0.7455, 0.4908], ["I", "2i", 0.4526, 0.0616, 0.1801]], "relaxed_in": "r²SCAN+rVV10", "starting_structure": "a calculated one from the Alexandria database"}, "ground_state": {"method": "r²SCAN+rVV10", "program": "dft", "energy_above_hull_meV_per_atom": 47, "magnetic_order": "none"}, "notes_on_the_results": {"notes": ["By Löwdin's projections in the DFT code, Au's d orbitals hold 9.80 electrons, and dxy + dx²−y² − (dxz + dyz)/2 − dz² is +0.16, with z along the axis of Vzz. These counts move charge from anions to cations, so they compare only between sites with like neighbours, and to about 0.03 electron. A positive imbalance makes Vzz more positive, but uneven p orbitals, which aren't counted, often outweigh it.", "The gradient at Au is less sure than the known error says. Those of linear gold(I) were 11 to 38% too small, and those of square-planar gold(III) up to 1.9 mm/s off, most of all where the measured one is near zero.", "Where the asymmetry is near 1, Vzz's sign and axis say little.", "The remaining notes are on the crystal's structure and ground state.", "The crystal's relaxation moved far from the starting structure."]}, "run_times": {"this_property": ["r²SCAN+rVV10 single point with electric field gradients (10 atoms, 112 k-points): 81 s on 4 vCPUs (Intel Xeon).", "r²SCAN+rVV10 single point (10 atoms, 112 k-points): 10 s on 16 vCPUs (AMD EPYC).", "Together these used 8.1 vCPU-minutes."]}}